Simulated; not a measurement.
{"material": "amorphous SiO₂/largely crystalline HfO₂ with an oxide layer of 50% Dy and 50% Ga", "family": "dipole layers between amorphous silica and largely crystalline hafnia", "design": {"dopant": "Ga", "codopant": "Dy", "share": 50}, "added_cations_1e14_per_cm2": {"Dy": 3.63, "Ga": 3.63}, "method": "Learned potentials made this structure. NEP89 quenched the two films, and PET-MAD relaxed them, and then, with every mass set to 25 u, melted the middle of the stack at 5000 K, held it at 3200 K for 4.5 ps, cooled it to 1400 K in 9 ps and then to 100 K, and relaxed it. r²SCAN in our DFT code at 500 eV (PAW, Γ point, dipole correction) then relaxed it for up to 12 steps, towards 0.12 eV/Å. Atoms tagged 0 stayed where the potentials put them, and those tagged 2 moved as one body. The undoped stacks' and crystalline oxides' values were calculated beforehand in our DFT code, with the same PAW files. A threshold shift is the vacuum step of a blank, which is the same stack with a layer of HfO₂, less this stack's. The learned potential is poor for open 4f shells, so it melted Y in place of Dy, and only the DFT relaxation tells the two apart. There Dy is trivalent, with its 4f electrons held in the core, so their levels are left out of the gap.", "check_against_measurements": "This method missed its check: for six elements, differences between mean shifts were 0.32 V off, where 0.25 was allowed and predicting no change gives 0.44. That supports a large change's direction, and not its size. The other quantities are unchecked. Measured with Dy alone, in other stacks: about −0.25 V from a 1 nm cap, of which an unknown share reached the interface (Van Elshocht et al., Journal of Vacuum Science and Technology B 27, 209, 2009). No measured shift was compared for Ga.", "limits": "There is no silicon channel, gate metal or fixed charge, and the layer was put at the interface by hand. The potentials have no explicit long-range electrostatics. PET-MAD's energies favour large dipoles more than r²SCAN's do, so it probably exaggerates differences between layers. The slab's free faces can set its gap. The melt's height is fixed by an assumed volume for each oxide, which the added thickness mostly repeats.", "note": "This is one small glass. Its step scatters from glass to glass by 0.6 to 1.2 V, depending on the layer, so only the mean of many is a prediction. A state's shares are as our DFT code divides it among the atoms, and another division would give other shares.", "caution": "Some of these results are doubtful; see the notes after them.", "zero_of_the_shifts": "The blank only adds HfO₂ to HfO₂, which should shift nothing, yet its vacuum step lies 0.26 ± 0.05 V from that of the stack with no layer, for an unknown cause. So the zero of these shifts is unsure by about that much, and those from the blank were mostly more negative than the measured ones. This layer's mean shift is negative from the blank and positive from the stack with no layer, so the calculation doesn't show which way it moves a threshold.", "threshold_shift_of_all_cells_V": {"mean": -0.204, "standard_error": 0.069, "cells": 127, "mean_from_the_stack_with_no_layer": 0.061}, "r2SCAN": {"vacuum_step_hafnia_less_silica_eV": 0.29, "slab_gap_eV": 2.365, "highest_filled_state_shares": {"O": 0.95, "Si": 0.01, "Hf": 0.01, "Dy": 0.03, "Ga": 0.01}, "lowest_empty_state_shares": {"O": 0.5, "Si": 0.5, "Hf": 0.0, "Dy": 0.0, "Ga": 0.0}, "threshold_shift_V": -1.916, "largest_force_left_eV_per_angstrom": 0.12, "dopants": {"Dy": {"effective_coordination_number": 5.36, "oxygen_bond_angstrom": 2.274, "share_of_its_oxygens_on_Si": 0.58, "share_of_its_oxygens_on_Hf": 0.42}, "Ga": {"effective_coordination_number": 4.4, "oxygen_bond_angstrom": 1.894, "share_of_its_oxygens_on_Si": 0.41, "share_of_its_oxygens_on_Hf": 0.59}}, "Si_O_Si_bridges": 41, "oxygens_on_one_Si": 13, "O_O_bonds": 0}, "structure_from_the_learned_potentials": {"cell_angstrom": [10.5, 10.5, 29.0], "elements": "O Si O O O O O O O O O O O Si Si Si O O Si Si O O O O Si Si O Si Si O Si O Si O O O O Si O Si Si O O O Si O O O O O Si O O O O O O O Si O Si O Si O O Si Si Si Si O O O O Hf O O O Hf O O O Hf O O Hf O O Hf Hf O O Hf O O O O Hf O O O O Hf Hf O Hf O Hf Hf O Hf O O O Hf O O Hf O O Hf O O O Hf Hf O Hf O O O O Hf Hf O O Hf O O O O O Hf O O Dy Ga O Ga O O Dy O O O Dy Ga O O O O Ga Dy O O", "tags": "10011000111011110011001000001110011011000111110101101001111000011100110012112122211122112221111112212122222121121222112122112111221221122111222111111111111111111111", "positions_angstrom": [[7.551, 10.103, 10.921], [8.002, 7.991, 6.081], [7.133, 3.147, 7.452], [7.94, 6.536, 9.488], [7.368, 5.938, 13.831], [8.863, 3.274, 5.544], [6.727, 7.056, 5.694], [1.797, 2.548, 8.531], [8.207, 7.972, 12.296], [2.542, 7.883, 14.134], [4.547, 6.865, 12.473], [3.029, 1.208, 6.617], [9.942, 10.005, 12.206], [5.531, 0.137, 13.543], [0.142, 5.056, 11.258], [4.141, 7.807, 13.735], [7.755, 9.486, 5.419], [6.931, 1.698, 5.195], [4.712, 5.398, 11.781], [0.335, 0.812, 16.204], [6.109, 5.636, 7.827], [7.339, 0.576, 7.556], [0.942, 6.281, 10.457], [2.779, 5.827, 8.433], [5.842, 5.8, 6.24], [6.678, 1.872, 8.322], [9.803, 2.257, 8.0], [6.895, 0.259, 5.997], [4.216, 8.459, 9.08], [8.981, 4.891, 17.221], [8.624, 6.581, 13.07], [10.271, 7.116, 8.212], [10.006, 3.238, 6.682], [0.586, 1.762, 13.062], [5.9, 1.063, 12.212], [5.298, 10.439, 5.999], [5.842, 5.481, 10.565], [7.226, 1.151, 11.289], [10.113, 4.796, 7.127], [2.876, 5.554, 6.833], [8.895, 7.682, 8.871], [6.978, 1.963, 9.893], [10.452, 3.912, 10.076], [2.957, 7.922, 9.84], [8.769, 9.16, 11.397], [1.026, 4.574, 12.459], [8.03, 8.326, 7.666], [3.336, 5.341, 10.883], [1.516, 6.285, 6.248], [6.897, 10.28, 14.288], [10.13, 1.19, 11.963], [4.183, 9.732, 8.165], [8.568, 1.745, 11.994], [0.881, 2.665, 6.032], [4.234, 6.1, 6.109], [9.42, 8.659, 10.01], [4.686, 9.272, 13.259], [4.505, 1.108, 14.36], [2.452, 6.274, 9.955], [3.01, 3.944, 6.64], [10.464, 6.344, 6.788], [6.355, 4.455, 5.425], [4.367, 0.51, 7.203], [9.246, 5.635, 11.877], [0.16, 1.335, 10.394], [6.38, 6.248, 9.296], [2.219, 2.569, 6.951], [7.271, 3.165, 5.839], [0.31, 2.526, 9.304], [5.588, 7.742, 9.198], [9.401, 7.14, 5.782], [5.075, 1.674, 8.105], [5.703, 2.532, 18.27], [9.167, 10.083, 23.377], [6.08, 9.647, 19.096], [0.357, 1.679, 20.236], [5.666, 8.62, 21.983], [9.028, 5.833, 19.605], [2.166, 0.843, 21.797], [2.167, 3.368, 21.985], [7.417, 0.877, 23.753], [7.5, 8.518, 18.144], [3.853, 2.206, 20.076], [9.263, 7.192, 18.187], [7.416, 7.501, 22.273], [3.915, 6.128, 23.744], [9.152, 9.448, 19.29], [3.681, 3.261, 18.22], [2.167, 10.085, 23.378], [3.918, 8.935, 23.804], [9.165, 0.837, 21.794], [5.628, 0.985, 19.676], [7.462, 1.706, 20.169], [9.741, 7.056, 14.181], [7.75, 10.25, 17.238], [7.455, 7.263, 20.126], [7.362, 3.5, 17.411], [3.917, 0.877, 23.748], [2.167, 8.618, 21.986], [9.676, 0.166, 15.233], [5.667, 6.094, 21.792], [2.206, 6.017, 19.52], [3.916, 2.252, 22.278], [9.166, 3.363, 21.988], [5.667, 4.837, 23.374], [7.414, 3.687, 23.803], [3.915, 7.504, 22.275], [0.301, 3.85, 17.532], [7.416, 8.935, 23.8], [4.044, 8.815, 18.634], [0.092, 0.274, 17.719], [0.418, 3.684, 23.803], [9.113, 2.573, 18.135], [5.668, 10.086, 23.377], [9.168, 8.614, 21.985], [0.414, 6.125, 23.753], [9.196, 0.967, 19.413], [3.905, 7.314, 20.195], [9.17, 6.087, 21.792], [2.184, 0.878, 19.718], [2.161, 6.092, 21.794], [3.917, 3.687, 23.803], [0.31, 4.832, 19.39], [0.32, 8.632, 18.37], [0.416, 7.498, 22.278], [2.498, 7.315, 18.014], [5.691, 6.092, 19.67], [4.079, 4.888, 19.446], [0.417, 8.934, 23.805], [7.416, 6.128, 23.745], [0.406, 2.422, 16.03], [2.166, 4.836, 23.376], [7.415, 2.25, 22.279], [0.568, 7.337, 20.064], [7.263, 4.809, 19.258], [0.417, 2.249, 22.277], [5.666, 3.369, 21.983], [3.957, 10.299, 19.999], [3.119, 4.54, 14.85], [1.934, 2.296, 18.315], [5.669, 0.843, 21.796], [9.167, 4.835, 23.377], [0.414, 0.875, 23.749], [7.246, 2.32, 15.786], [0.523, 8.942, 14.384], [9.512, 6.527, 16.162], [7.742, 7.399, 16.274], [3.502, 0.673, 15.899], [1.707, 0.164, 15.537], [4.092, 9.904, 16.998], [5.032, 3.403, 14.747], [0.512, 5.173, 15.839], [1.962, 9.556, 18.98], [0.382, 7.977, 16.365], [2.507, 6.287, 15.968], [6.476, 6.4, 15.409], [5.007, 4.186, 12.728], [6.118, 4.758, 16.258], [4.792, 7.145, 15.09], [3.763, 2.429, 16.382], [7.827, 0.565, 15.632], [1.272, 3.566, 14.236], [5.619, 7.362, 18.128], [2.268, 4.754, 17.736]]}, "structure_after_r2SCAN": {"cell_angstrom": [10.5, 10.5, 29.0], "elements": "O Si O O O O O O O O O O O Si Si Si O O Si Si O O O O Si Si O Si Si O Si O Si O O O O Si O Si Si O O O Si O O O O O Si O O O O O O O Si O Si O Si O O Si Si Si Si O O O O Hf O O O Hf O O O Hf O O Hf O O Hf Hf O O Hf O O O O Hf O O O O Hf Hf O Hf O Hf Hf O Hf O O O Hf O O Hf O O Hf O O O Hf Hf O Hf O O O O Hf Hf O O Hf O O O O O Hf O O Dy Ga O Ga O O Dy O O O Dy Ga O O O O Ga Dy O O", "tags": "10011000111011110011001000001110011011000111110101101001111000011100110012112122211122112221111112212122222121121222112122112111221221122111222111111111111111111111", "positions_angstrom": [[7.684, 10.176, 10.863], [8.002, 7.991, 6.081], [7.133, 3.147, 7.452], [7.951, 6.537, 9.477], [7.423, 5.978, 13.788], [8.863, 3.274, 5.544], [6.727, 7.056, 5.694], [1.797, 2.548, 8.531], [8.242, 8.003, 12.234], [2.71, 7.961, 13.877], [4.728, 6.845, 12.377], [3.029, 1.208, 6.617], [10.05, 10.001, 12.153], [5.706, 0.165, 13.434], [0.136, 5.049, 11.232], [4.322, 7.872, 13.568], [7.755, 9.486, 5.419], [6.931, 1.698, 5.195], [4.773, 5.36, 11.716], [0.531, 0.852, 15.955], [6.109, 5.636, 7.827], [7.339, 0.576, 7.556], [0.953, 6.272, 10.444], [2.779, 5.827, 8.433], [5.842, 5.8, 6.24], [6.678, 1.872, 8.322], [9.803, 2.257, 8.0], [6.895, 0.259, 5.997], [4.234, 8.481, 9.113], [9.184, 4.94, 16.842], [8.664, 6.605, 12.999], [10.271, 7.116, 8.212], [10.006, 3.238, 6.682], [0.845, 1.717, 12.937], [6.074, 1.148, 12.156], [5.298, 10.439, 5.999], [5.863, 5.418, 10.481], [7.392, 1.223, 11.248], [10.113, 4.796, 7.127], [2.876, 5.554, 6.833], [8.895, 7.682, 8.871], [7.075, 2.015, 9.858], [10.45, 3.905, 10.049], [2.981, 7.911, 9.858], [8.846, 9.186, 11.365], [1.02, 4.564, 12.425], [8.03, 8.326, 7.666], [3.353, 5.345, 10.889], [1.516, 6.285, 6.248], [7.053, 10.29, 14.205], [10.287, 1.184, 11.923], [4.183, 9.732, 8.165], [8.74, 1.788, 11.959], [0.881, 2.665, 6.032], [4.234, 6.1, 6.109], [9.474, 8.658, 9.98], [4.898, 9.306, 13.026], [4.675, 1.14, 14.21], [2.468, 6.272, 9.961], [3.01, 3.944, 6.64], [10.464, 6.344, 6.788], [6.355, 4.455, 5.425], [4.367, 0.51, 7.203], [9.236, 5.645, 11.795], [0.233, 1.299, 10.331], [6.392, 6.262, 9.279], [2.219, 2.569, 6.951], [7.271, 3.165, 5.839], [0.32, 2.522, 9.29], [5.602, 7.755, 9.208], [9.401, 7.14, 5.782], [5.075, 1.674, 8.105], [5.895, 2.576, 17.968], [9.398, 10.143, 23.106], [6.276, 9.678, 18.864], [0.571, 1.732, 19.953], [5.898, 8.679, 21.712], [9.292, 5.931, 19.391], [2.398, 0.902, 21.526], [2.398, 3.427, 21.714], [7.648, 0.936, 23.481], [7.745, 8.626, 17.939], [4.083, 2.278, 19.803], [9.521, 7.226, 17.905], [7.647, 7.561, 22.002], [4.146, 6.187, 23.473], [9.419, 9.469, 19.048], [3.908, 3.342, 17.968], [2.398, 10.144, 23.107], [4.149, 8.995, 23.533], [9.396, 0.896, 21.523], [5.852, 1.044, 19.402], [7.686, 1.773, 19.877], [9.852, 7.08, 14.03], [8.017, 10.481, 17.163], [7.687, 7.351, 19.842], [7.599, 3.578, 17.197], [4.148, 0.937, 23.477], [2.398, 8.677, 21.715], [9.845, 0.215, 15.017], [5.898, 6.153, 21.52], [2.443, 6.072, 19.277], [4.148, 2.312, 22.006], [9.398, 3.422, 21.717], [5.898, 4.896, 23.102], [7.645, 3.746, 23.532], [4.146, 7.563, 22.004], [0.53, 3.909, 17.276], [7.647, 8.995, 23.529], [4.259, 8.884, 18.421], [0.338, 0.313, 17.469], [0.649, 3.744, 23.532], [9.354, 2.659, 17.875], [5.899, 10.145, 23.106], [9.399, 8.674, 21.714], [0.645, 6.185, 23.482], [9.412, 1.008, 19.12], [4.14, 7.366, 19.929], [9.401, 6.146, 21.521], [2.406, 0.954, 19.464], [2.392, 6.151, 21.523], [4.148, 3.746, 23.532], [0.518, 4.889, 19.122], [0.588, 8.672, 18.117], [0.647, 7.557, 22.007], [2.682, 7.401, 17.793], [5.932, 6.151, 19.397], [4.327, 4.952, 19.197], [0.648, 8.993, 23.534], [7.647, 6.188, 23.473], [0.632, 2.456, 15.798], [2.397, 4.895, 23.105], [7.647, 2.309, 22.007], [0.768, 7.368, 19.811], [7.532, 4.891, 19.001], [0.648, 2.309, 22.006], [5.898, 3.429, 21.712], [4.185, 10.376, 19.763], [3.433, 4.709, 14.625], [2.162, 2.375, 18.058], [5.9, 0.903, 21.525], [9.398, 4.894, 23.106], [0.646, 0.934, 23.478], [7.434, 2.428, 15.531], [0.716, 8.979, 14.155], [9.694, 6.589, 15.951], [7.926, 7.566, 16.092], [3.644, 0.76, 15.712], [1.888, 0.181, 15.287], [4.273, 10.028, 16.82], [5.305, 3.463, 14.599], [0.805, 5.176, 15.602], [2.177, 9.612, 18.801], [0.631, 8.009, 16.102], [2.686, 6.381, 15.752], [6.582, 6.533, 15.391], [5.1, 4.081, 12.553], [6.259, 4.852, 16.166], [4.936, 7.314, 14.975], [3.833, 2.56, 16.074], [8.021, 0.665, 15.478], [1.654, 3.565, 14.104], [5.837, 7.416, 17.853], [2.501, 4.839, 17.517]]}, "notes_on_the_results": {"known_limit": "Where our DFT code holds a lanthanide's 4f shell in the core, it uses pslibrary's PAW files with an added f projector. That projector was set by agreement with VASP, so a repeat in VASP isn't wholly independent. "}, "run_times": ["melt and quench of 2 cells with the learned potential PET-MAD, 64 runs (164 atoms): 2,379 to 7,115 s each on 4 vCPUs (AMD EPYC, Intel Xeon).", "r²SCAN relaxation in our DFT code, 128 runs (164 atoms): 133 to 1,207 s each on 16 vCPUs (AMD EPYC, Intel Xeon).", "HSE06 single point in our DFT code, 4 runs (164 atoms): 446 to 975 s each on 16 vCPUs (AMD EPYC, Intel Xeon)."]}